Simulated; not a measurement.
{"formula": "NaGdCu2F8", "space_group": "I422", "property": "magnetic ground state among collinear orders", "method": {"name": "r²SCAN+U (U = 3 eV on Cu)", "program": "dft", "known_error": "It can choose the wrong order, or give one to a crystal that really has none, and on three antiferromagnets of divalent Cu in our tests, r²SCAN with a U made the strongest coupling 1.3 to 1.9 times the measured one. Its competing phases and elements may have used any of our builds. Put on one zero, their energies agreed within 0.13 meV per atom in nine of ten, but about one magnetic run in fifty ended in another state."}, "notes": ["The moments are spins alone, and a site's is that within a sphere whose radius is about 0.4 of its atom's shortest bond.", "In our tests on five chlorides and bromides, the gap in r²SCAN with a U was up to 1.5 eV too narrow. We have tested no fluoride, whose gap may be several eV too narrow."], "caution": "Some of these results are doubtful; see the notes after them.", "values": {"magnetic_order": "ferrimagnetic", "kind_of_order_is_decided_in_this_method": false, "net_moment_μB_per_formula_unit": 5.0, "magnetisation_T": 0.39, "site_moments_μB": {"Gd": 6.87, "Cu": -0.8, "F": -0.05}, "list_of_orders": [{"order": "the ground state's order (spins opposed in none of the Cu–Cu pairs at 3.81 Å, none at 5.18 Å and all of the Cu–Gd pairs at 3.73 Å)", "energy_meV_per_magnetic_atom": -1.6}, {"order": "spins opposed in half of the Cu–Cu pairs at 3.81 Å, half at 5.18 Å and 3/4 of the Cu–Gd pairs at 3.73 Å", "energy_meV_per_magnetic_atom": -1.4}, {"order": "spins opposed in none of the Cu–Cu pairs at 3.81 Å, all at 5.18 Å and half of the Cu–Gd pairs at 3.73 Å", "energy_meV_per_magnetic_atom": -1.4}, {"order": "spins opposed in all of the Cu–Cu pairs at 3.81 Å, none at 5.18 Å and half of the Cu–Gd pairs at 3.73 Å", "energy_meV_per_magnetic_atom": -1.2}, {"order": "parallel spins", "energy_meV_per_magnetic_atom": 0}]}, "structure": {"cell": {"a": 5.386, "c": 10.351}, "sites": [["Na", "2a", 0, 0, 0], ["Gd", "2b", 0, 0, 0.5], ["Cu", "4d", 0, 0.5, 0.25], ["F", "16k", 0.1725, 0.3136, 0.623]], "relaxed_in": "r²SCAN+U (U = 3 eV on Cu)", "starting_structure": "a calculated one from the Materials Project"}, "ground_state": {"method": "r²SCAN+U", "program": "dft", "energy_above_hull_meV_per_atom": 0}, "notes_on_the_results": {"notes": ["By their coarse meshes of k-points, the list's energies can be several meV off.", "The magnetic order is undecided, since the lowest states are too close to rank with confidence. One of them has opposed spins and no net moment, and the values are for another. Spins are opposed in all of the Cu–Gd pairs at 3.73 Å and in none of the Cu–Cu pairs at 3.81 Å.", "This is the lowest state found from nine collinear starts. The list's distances and energies, per Gd or Cu atom, are from rougher runs with fewer k-points, on the structure relaxed from parallel spins. With the full k-points, and relaxed only where that promised a gain, this state lies 1.6 meV per Gd or Cu atom below parallel spins. Relaxing this order promised next to no gain, so its structure is the one to which the parallel start relaxed. The gap depends on the order: in r²SCAN+U and on the same k-points, another state, with opposed spins and no net moment, has a gap that is 0.16 eV wider. In the rougher runs, an opposed order at −1.4 meV per Gd or Cu atom has a gap in r²SCAN+U that is 0.34 eV wider than parallel spins'. The list leaves out further states, from −1.1 up.", "The electrons with a U may settle in several states, and this is the lowest that a search found in this cell."]}}